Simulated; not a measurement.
{"formula": "CsSrAsS4", "space_group": "P2_1/m", "property": "spin–orbit splittings at the band edges", "method": {"name": "r²SCAN with spin–orbit coupling", "program": "dft", "known_error": "In our tests on 11 semiconductors with no atom heavier than tellurium, r²SCAN's split-off energies were typically 5% under the measured ones (in Carrier and Wei, arXiv:cond-mat/0403409), while its gaps are usually too narrow, and its spin splittings have had only one test against measurement (Sakano et al., arXiv:1205.3005)."}, "notes": ["The bands, and so the gap, were made self-consistent with spin–orbit coupling, with no atom moved.", "The crystal has an inversion, which with time reversal keeps every level twofold, so no band's spins are split.", "Coordinates of k are in the reciprocal axes of the conventional cell.", "The remaining notes are on the crystal's structure and ground state.", "The gap in r²SCAN+rVV10 is typically 20 to 30% too narrow, by our tests."], "structure": {"cell": {"a": 6.689, "b": 6.866, "c": 9.415, "beta": 108.91}, "sites": [["Cs", "2e", 0.2138, 0.25, 0.4286], ["Sr", "2e", 0.2679, 0.25, 0.9546], ["As", "2e", 0.6951, 0.25, 0.816], ["S", "2e", 0.8814, 0.25, 0.0529], ["S", "2e", 0.8909, 0.25, 0.6736], ["S", "4f", 0.5115, 0.4981, 0.2242]], "relaxed_in": "r²SCAN+rVV10", "starting_structure": "a calculated one from the Alexandria database"}, "values": {"r²SCAN_gap_without_the_coupling_eV": 2.4, "r²SCAN_gap_with_the_coupling_eV": 2.4, "valence_top_at": "zone-boundary point k = (0.5, 0, 0)", "conduction_bottom_at": "zone-boundary point k = (0.5, 0, 0)", "valence_spin_splitting_meV": 0, "valence_spin_splitting_coefficient_α_eV_Å": 0, "conduction_spin_splitting_meV": 0, "conduction_spin_splitting_coefficient_α_eV_Å": 0}, "ground_state": {"method": "r²SCAN+rVV10", "program": "dft", "energy_above_hull_meV_per_atom": 0, "magnetic_order": "none"}, "notes_on_the_results": {"notes": ["Without the coupling, neither edge is a threefold level that lies clear of the other bands, so no split-off energy is given."]}, "run_times": {"this_property": ["r²SCAN single point, 2 runs (14 atoms): 11 s (24 k-points) and 21 s (96 k-points) on 4 vCPUs.", "r²SCAN single point with band energies, 2 runs (14 atoms, 24 k-points): 9 s (bands at 36 k-points) and 10 s (bands at 85 k-points) on 16 vCPUs (AMD EPYC).", "r²SCAN+SOC single point with band energies (14 atoms, 24 k-points, with a search for the band edges over many further k-points): 13 s on 16 vCPUs (AMD EPYC).", "Together these used 11 vCPU-minutes."]}}